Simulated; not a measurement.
{"material": "amorphous Si oxynitride with 11% N", "nominal_atomic_percent": {"N": 7.2, "O": 58.27, "Si": 34.53}, "how_its_cells_were_made": "The learned potential PET-MAD-S 1.6 cooled 6 melts of about 100 atoms (starting temperature 4200 to 4500 K) at 93 to 99 K/ps, with its pressure corrected to DFT's, to 45% of their starting temperature, and then to 300 K in a few ps. VASP, in r²SCAN+rVV10 without spin, then relaxed each glass's atoms and volume at 0 K. Springs kept the hot anions from pairing. So fast a quench leaves more disorder than a real glass has, and the composition may really crystallise or unmix.", "cell": "Number 6 of 6. One cell's values scatter about the glass's.", "atoms_in_the_cell": {"N": 8, "O": 60, "Si": 36}, "structure": {"method": "A learned potential's quench, last relaxed in r²SCAN+rVV10 by our DFT code.", "cubic_cell_side_angstrom": 11.287, "positions_angstrom": {"N": [[1.58, 10.13, 10.31], [4.71, 2.03, 7.61], [10.43, 3.65, 2.41], [10.49, 9.53, 8.59], [6.87, 2.16, 5.2], [9.01, 5.73, 3.75], [4.18, 5.87, 10.59], [4.93, 3.98, 5.81]], "O": [[8.77, 1.94, 7.13], [7.97, 8.21, 3.72], [10.67, 0.8, 2.03], [4.26, 8.16, 6.99], [6.29, 8.14, 8.62], [6.49, 1.29, 2.53], [2.23, 7.66, 0.32], [4.67, 10.82, 3.23], [0.08, 3.79, 8.58], [2.07, 1.98, 6.38], [6.2, 6.34, 3.66], [0.53, 9.71, 1.47], [7.86, 3.41, 2.92], [2.61, 0.76, 8.58], [2.61, 3.51, 8.46], [1.44, 2.45, 1.84], [3.73, 5.56, 3.83], [7.62, 10.45, 4.13], [4.37, 7.15, 1.85], [10.07, 10.75, 11.05], [4.83, 8.53, 11.09], [8.97, 4.84, 0.42], [6.58, 8.88, 6.06], [9.34, 2.47, 9.64], [0.13, 5.86, 0.87], [10.96, 7.49, 6.76], [0.37, 2.12, 4.2], [5.27, 3.44, 3.3], [1.48, 5.57, 9.91], [5.8, 4.43, 8.31], [4.3, 8.04, 4.29], [3.48, 3.82, 0.86], [6.34, 9.28, 1.91], [6.26, 4.64, 0.5], [0.38, 1.33, 9.72], [6.11, 6.41, 6.57], [7.62, 4.3, 6.55], [2.3, 0.59, 4.08], [7.59, 6.74, 1.56], [9.42, 3.25, 4.94], [8.27, 9.04, 10.17], [9.17, 9.23, 6.07], [5.27, 11.15, 0.67], [4.83, 3.08, 10.24], [8.72, 7.52, 8.09], [2.59, 1.32, 11.13], [7.54, 6.46, 10.25], [1.55, 5.7, 7.33], [9.09, 9.92, 1.97], [2.06, 7.75, 5.71], [3.87, 1.62, 2.04], [4.48, 1.21, 5.15], [3.26, 9.73, 1.36], [8.51, 0.05, 8.95], [0.12, 7.83, 10.36], [6.91, 2.09, 9.02], [3.42, 10.08, 5.52], [11.17, 3.49, 11.16], [1.62, 8.25, 8.26], [2.77, 3.26, 4.25]], "Si": [[5.32, 2.27, 6.01], [2.98, 2.08, 7.72], [10.46, 4.49, 0.93], [7.85, 9.21, 5.16], [8.39, 1.63, 8.67], [3.72, 11.25, 4.47], [6.64, 2.59, 3.51], [7.75, 6.55, 3.18], [10.43, 10.64, 1.34], [5.83, 7.88, 7.11], [1.46, 4.65, 8.56], [8.23, 2.91, 5.95], [0.97, 6.6, 11.01], [7.55, 5.63, 0.36], [9.21, 4.12, 3.55], [9.83, 8.46, 7.37], [4.68, 6.77, 3.38], [2.83, 2.36, 1.08], [1.88, 9.41, 0.59], [3.49, 8.49, 5.61], [4.93, 9.6, 1.0], [4.04, 7.14, 0.24], [1.79, 0.56, 9.96], [5.1, 0.64, 2.09], [10.91, 2.76, 9.75], [5.55, 2.92, 8.83], [7.7, 9.6, 2.71], [4.7, 4.43, 11.18], [0.66, 9.0, 9.33], [9.33, 10.19, 9.72], [1.25, 7.26, 7.01], [1.87, 2.01, 4.76], [7.7, 7.76, 9.34], [6.09, 4.83, 6.76], [4.16, 4.08, 4.29], [0.05, 2.22, 2.61]]}}, "density": {"method": "The volume that VASP's r²SCAN+rVV10 gave after the learned potential's quench.", "known_error": "It was 4% from the measured density (root mean square) in 45 oxide glasses and dense films.", "g_per_cm3": 2.41}, "thermal_conductivity": {"method": "Calculated by the harmonic theory of Allen and Feldman, in r²SCAN+rVV10 without spin, by our plane-wave PAW DFT code. That relaxed the cell's atoms again at its volume, to 0.003 eV/Å, and found its force constants by perturbation theory, at 500 eV and Γ. They were interpolated to 4×4×4 wavevectors, with the long-ranged forces of the Born charges. A mode's diffusivity sums its couplings to the others by the heat flux, and we gave that sum's delta function a Gaussian's standard deviation of 1.5 meV, which is four spacings of the lower half of the modes. The modes have Bose–Einstein statistics, and the structure is frozen at every temperature. Anharmonicity, the long free paths of sound waves, any electrons' heat and a film's interfaces are left out.", "known_error": "It usually reads low, and it failed its check on films. For about 55 bulk oxide glasses at room temperature, it gave a median 0.8 of the measured value, and 0.65 to 1.1 for eight in ten. About a quarter of those were measured as diffusivities, which we multiplied by our own heat capacities. For 19 oxide and nitride films the median was 0.8 too, but that range was 0.5 to 1.6, and it predicted the changes between one laboratory's films no better than assuming none. In–Zn and In–Ga–Zn oxides read 0.45 to 0.75, and no oxide of Hf or Zr could be checked. Other temperatures are nearly unchecked, and the cold values can be much lower still, as Si₃N₄'s was at 100 K.", "at_300_k_w_per_m_k": 0.957, "along_x_y_and_z_at_300_k_w_per_m_k": [0.99, 0.994, 0.887], "by_temperature_w_per_m_k": {"100 K": 0.434, "150 K": 0.633, "200 K": 0.775, "250 K": 0.879, "300 K": 0.957, "400 K": 1.06, "500 K": 1.13, "600 K": 1.18}}, "dielectric_response": {"method": "Perturbation theory in r²SCAN+rVV10 by our DFT code, on a shifted 2×2×2 mesh, with the ions' part from the harmonic modes at Γ. One soft mode can dominate that part in a cell.", "known_error": "These weren't themselves checked against measurements. In 356 oxide cells both constants were a median 2% above those of a method in VASP, whose static constant erred by about 25% against measured oxides. That one was 1.6 to 1.8 times too high for five of nine films with much La or Zr, and only 0.4 to 0.6 of the four highest measured constants, those of Nb₂O₅, SrTa₂O₆, LaLuO₃ and a bismuth borate.", "electronic_dielectric_constant": 2.38, "static_dielectric_constant": 4.41, "mean_born_charges_e": {"N": -1.9, "O": -1.67, "Si": 3.21}}, "run_times": ["r²SCAN+rVV10 relaxation, perturbation theory with a field and Allen–Feldman sums in our DFT code (104 atoms): 415 s on 16 vCPUs (AMD EPYC)."]}